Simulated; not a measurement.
{"what": "Modifying a surface, as before an etch: added HCl, on diamond(100)-(2×1), with one H on each dimer atom", "coverage": "1 HCl molecule in the cell, which is 1.0 per nm², or 1/16 for each (1×1) cell of the unreconstructed face", "series": "The coverage changes, through 1, 2, 3, 4 and 6 in the cell.", "method": "Plane-wave PAW DFT in our DFT code, with a smooth cutoff centred on 570 eV, a Γ-centred 3×3 mesh, a dipole correction, and Gaussian smearing of 0.02 eV, extrapolated to zero. Slabs and gases were relaxed in r²SCAN+rVV10. RPBE, rev-vdW-DF2 and HSE06 are single points on the r²SCAN+rVV10 structures and lattice, and of those only rev-vdW-DF2 has dispersion. The cell keeps the untreated lattice, so a modified layer can be strained. Energies have no zero-point, thermal or spin–orbit terms, and none is a barrier. Each slab's energy had a search for lower electronic states, spin-polarised ones included (a lighter one in HSE06). Each gas is the lowest of a few shapes, in each functional's own lowest spin, which needn't be the measured ground state.", "starting_surface": "C₁₂₈H₃₂, over 101.2 Å². The slab was cut from the bulk crystal, with 8 atomic layers and a back of H-ended dimers. The lowest 3 layers and their H are held.", "search": "Basin hopping with short anneals, on the learned potentials PET-MAD-XS and PET-MAD-S (1.6), which have no spin, tried 3,958 structures, with the added atoms on the surface, in its bonds and beneath it. The lowest structures with other added elements were also tried here, first on a learned potential. The surface's own atoms could move, but none was added or lost. A structure didn't count if a molecule had come off (but for a hydride that hydrogen bonds hold), if two like added atoms had bonded, if one lay among the held atoms, or if it stood over 6 Å above the starting top. DFT calculated 8 of them and relaxed 4, with PET-MAD-S choosing the optimiser's steps. The lowest in this cell needn't be the real surface's form, nor one that it can reach.", "known_errors": "This kind's check against measurements passed for structures, and missed for energies and levels. In r²SCAN+rVV10, 25 bond lengths of adatoms on metals, Si and Ge were off by a mean 1.3% (0.03 Å), and the commonest site was right in all 30 layers, though for I on Ni(100) the lowest structure was a rebuilt one, and not the measured overlayer. It overbound H, O, Cl and I on metals by a mean 12% of the bond to the free atom (0.41 eV in 14 cases, against a mark of 8%), and by 28% in the four with a halogen. On those 14, rev-vdW-DF2 erred by 12% and RPBE by 5%. They take the lowest calculated coverage, which can be below the measured one. In r²SCAN+rVV10, eight changes of a work function, ionisation energy or electron affinity were off by a mean 38% (0.51 eV, against a mark of 25%), and 11 of 12 measured signs were right. The largest error was 87% (2.6 eV), for O on diamond, where the search found a rebuilt layer that the real surface needn't have. No binding energy was checked on a semiconductor. Against nine measured enthalpies of reactions among main-group gases, the bare electronic energies were off by a mean 2% (0.16 eV) in r²SCAN+rVV10, 8% in RPBE, 5% in rev-vdW-DF2 and 2% in HSE06. Against four of tungsten's fluorides, which also lack spin–orbit coupling, r²SCAN+rVV10 overbound by a mean 7% (0.9 eV). Removal energies haven't been checked against measurements, and aren't etch rates. They can jump by several eV between coverages, with how well the hole heals. Of about 1,600 whose remaining atoms another calculation also reached, a fifth were over 10% lower with the rest in its lowest known form. RPBE's removal energies can be far below the others'. In one test each on Si, TiN and HfO₂, relaxing the slabs in RPBE at its own volume raised them by 1, 5 and 19% (up to 0.65 eV), which closed under a fifth of that difference. A second search, twice as hard and from another seed, ended over 0.05 eV a cell above or below the first in 3 of 78 plain overlayers, and in 33 of 76 rebuilt layers. Those 33 differed by a median 3% of the mean reaction energy (0.04 eV), and four by over 10%. On the same structures and one k-point, VASP differed from our DFT code by a mean 0.7% in both 173 reaction energies (0.01 eV) and 100 removal energies (0.03 eV). Lower structures can still have been missed. A rebuilt layer's shift of levels depends on the structure that its search ended in, which all the methods share. In 76 such layers a second search moved it by a mean 22% (0.24 eV) in r²SCAN+rVV10, and by up to 2 eV, with a change of sign. It moved 78 plain overlayers' shifts by a mean 4%, and seven of those by 0.05 to 0.5 eV.", "lowest_structure_in_r²SCAN+rVV10": "Back bonds broken in the cell: 1. Added atoms that lie beneath a neighbour: 0. Still whole: 0 of the 1 HCl. A whole HCl that only dispersion holds didn't count, and would probably be lower.", "reaction_energies_eV (negative is downhill)": [{"reaction": "HCl(g) → HCl(surface, split or whole)", "mean_from_the_starting_surface": {"r²SCAN+rVV10": 0.91, "RPBE": 1.8, "rev-vdW-DF2": 1.02, "HSE06": 1.31}, "methods_on_its_sign": "they agree"}], "taking_off_an_atom": {"about": "The energy to take one atom of the surface into the gas, alone or with ligands from within 5 Å. PET-MAD-S ranked up to 12 unlike atoms that have enough within that reach, mostly with only their own and the nearest others, and DFT relaxed what the easiest of those left behind. That had no further search, so each value is an upper bound on its reaction's energy in this cell. A lone atom was taken from a modified site. Bonds and moves are net changes, since a like atom can drop into the hole. Only these products were tried.", "from_this_surface": [{"leaves_as": "CH₂(g)", "its_unpaired_electrons_in_r²SCAN+rVV10": 2, "energy_eV": {"r²SCAN+rVV10": 5.92, "RPBE": 5.05, "rev-vdW-DF2": 5.97, "HSE06": 6.16}, "methods_on_the_sign": "they agree", "bonds_cut": {"C–C": 2}, "its_ligands": "It had 2 of its 2 ligands already.", "atoms_tried": 12, "largest_move_of_the_rest_Å": 0.53}], "from_the_starting_surface": [{"leaves_as": "CH(g)", "its_unpaired_electrons_in_r²SCAN+rVV10": 1, "energy_eV": {"r²SCAN+rVV10": 10.74, "RPBE": 10.02, "rev-vdW-DF2": 10.79, "HSE06": 11.13}, "methods_on_the_sign": "they agree", "bonds_cut": {"C–C": 3}, "its_ligands": "It had 1 of its 1 ligand already.", "atoms_tried": 3, "largest_move_of_the_rest_Å": 0.38}]}, "the_modified_layer": {"about": "All in r²SCAN+rVV10, as means over each group. For the surface's own atoms, two numbers are the values before and after the modification. Bonds are judged by distance. A back bond joins two of the starting surface's atoms, other than H and terminal groups, and counts as broken once it's 25% longer or another atom has gone into it. ICOHP (more negative for a stronger covalent bond, and not a bond energy) and the bond order ICOBI come from our DFT code's own, still provisional projection, and compare only between bonds of the same elements. Bader's charges are left out where their basins are in doubt. Löwdin's depend on the projection, and show only trends.", "added_atoms": [{"atoms": "1 Cl, bonded to 1 C", "height_over_those_Å": 1.73, "Bader_charge_e": -0.33, "Löwdin_charge_e": -0.11, "Cl–C": {"length_Å": 1.822, "ICOHP_eV": -7.57, "ICOBI": 0.92}}, {"atoms": "1 H, bonded to 1 C", "height_over_those_Å": 0.44, "Bader_charge_e": 0.0, "Löwdin_charge_e": 0.18, "H–C": {"length_Å": 1.073, "ICOHP_eV": -9.25, "ICOBI": 0.9}}], "lowest_and_highest_added_atom_over_the_starting_top_Å": [-0.52, 0.73], "mean_distance_to_the_nearest_like_added_atom_Å": {"H": 10.06, "Cl": 10.06}, "the_surface's_atoms": [{"atoms": "1 C, bonded to 1 Cl of the added atoms", "rise_Å": 0.01, "Bader_charge_e": [0.01, 0.1], "change_of_Löwdin_charge_e": 0.19, "back_bonds_an_atom": {"before": 3.0, "kept": 3.0}, "kept_back_bonds": {"to": "C", "length_Å": [1.566, 1.575], "ICOHP_eV": [-10.07, -10.03], "ICOBI": [0.961, 0.951]}}, {"atoms": "1 C, bonded to 1 H of the added atoms", "rise_Å": 0.07, "Bader_charge_e": [0.01, 0.03], "change_of_Löwdin_charge_e": -0.16, "back_bonds_an_atom": {"before": 3.0, "kept": 2.0, "broken": 1.0}, "kept_back_bonds": {"to": "C", "length_Å": [1.538, 1.53], "ICOHP_eV": [-10.65, -10.69], "ICOBI": [0.973, 0.981]}}], "broken_back_bonds_in_the_cell": 1}, "levels_eV": {"about": "The edges are the highest filled and lowest empty levels on the mesh, from the vacuum over the top face. The whole slab's are often states of its untreated back, so the upper half's take only levels with a third or more of their weight above about the starting slab's middle, and can jump by 1 eV or more as a level crosses that share. They are a thin slab's, which may be surface states, and aren't the bulk's ionisation energy or electron affinity.", "edges": {"r²SCAN+rVV10": {"before": {"whole_slab": [-4.39, -0.44], "upper_half": [-4.39, -0.44]}, "after": {"whole_slab": [-4.76, -0.8], "upper_half": [-4.76, -0.55]}}, "HSE06": {"before": {"whole_slab": [-4.87, -0.55], "upper_half": [-4.87, -0.55]}, "after": {"whole_slab": [-5.25, -0.92], "upper_half": [-5.25, -0.62]}}}, "rise_of_the_vacuum_level_over_the_held_atoms'_potential": {"r²SCAN+rVV10": 0.36, "RPBE": 0.35, "rev-vdW-DF2": 0.33, "HSE06": 0.37}}, "other_structures": {"others_that_r²SCAN+rVV10_relaxed_to_within_0.01_to_0.2_eV_a_cell": 1}, "structure": {"about": "Relaxed in r²SCAN+rVV10, in Cartesian Å, and without its 80 deepest atoms.", "cell": [[10.062, 0.0, 0.0], [0.0, 10.062, 0.0], [0.0, 0.0, 28.0]], "added": ["Cl 5.01 8.92 10.86", "H 7.55 5.24 9.61"], "others": ["H 0.02 8.79 10.14", "H 2.50 8.79 10.13", "H 2.52 3.77 10.13", "H 10.05 3.77 10.12", "H 7.54 3.66 10.12", "H 0.02 6.32 10.12", "H 5.01 6.31 10.12", "H 5.04 3.77 10.12", "H 2.51 6.31 10.11", "H 7.54 1.40 10.10", "H 2.52 1.28 10.10", "H 10.06 1.28 10.10", "H 5.04 1.30 10.10", "H 7.57 8.30 10.08", "H 7.53 6.84 10.05", "H 7.56 9.90 9.63", "C 7.56 8.92 9.20", "C 7.54 6.22 9.17", "C 10.06 8.38 9.13", "C 5.03 8.35 9.13", "C 2.51 8.37 9.12", "C 2.52 3.35 9.12", "C 10.06 3.34 9.11", "C 10.06 6.74 9.11", "C 5.03 3.35 9.11", "C 2.51 6.75 9.11", "C 5.03 6.72 9.10", "C 2.52 1.72 9.10", "C 5.03 1.74 9.10", "C 0.00 1.72 9.10", "C 7.55 3.32 9.08", "C 7.55 1.75 9.07", "C 6.30 8.79 8.35", "C 3.77 8.74 8.33", "C 8.81 8.79 8.33", "C 1.26 8.74 8.31", "C 8.80 6.35 8.31", "C 1.26 3.71 8.31", "C 3.77 3.71 8.31", "C 6.29 6.34 8.30", "C 8.81 3.70 8.29", "C 1.26 6.40 8.29", "C 6.28 3.70 8.29", "C 3.77 6.39 8.29", "C 3.77 1.38 8.29", "C 1.26 1.37 8.29", "C 6.28 1.38 8.27", "C 8.81 1.37 8.27", "C 3.77 0.01 7.50", "C 1.26 0.01 7.49", "C 1.26 5.04 7.49", "C 3.77 5.04 7.49", "C 6.27 0.02 7.48", "C 8.83 0.02 7.47", "C 8.83 5.03 7.47", "C 6.27 5.02 7.46", "C 6.33 7.58 7.37", "C 8.76 7.59 7.37", "C 3.78 7.59 7.32", "C 1.25 7.59 7.31", "C 1.26 2.56 7.30", "C 3.77 2.56 7.30", "C 8.81 2.56 7.30", "C 6.28 2.56 7.29", "C 2.52 0.01 6.57", "C 2.51 5.04 6.57", "C 7.55 0.01 6.56", "C 5.03 0.01 6.56", "C 0.01 0.01 6.56", "C 7.55 5.03 6.56", "C 0.01 5.03 6.56", "C 5.02 5.03 6.55", "C 5.05 7.58 6.48", "C 10.05 7.58 6.48", "C 7.55 7.59 6.48", "C 2.52 7.59 6.46", "C 2.52 2.56 6.45", "C 0.00 2.56 6.45", "C 7.55 2.56 6.45", "C 5.03 2.56 6.45"]}, "run_times": ["r²SCAN+rVV10 relaxation of the starting surface in our DFT code, with other functionals' single points (160 atoms): 915 s on 16 vCPUs (Intel Xeon).", "r²SCAN+rVV10 relaxations of a gas in our DFT code, with other functionals' single points, 3 runs (2 to 3 atoms): 291 to 1,543 s each on 8 vCPUs (AMD EPYC).", "relaxations with the treatment undone, on the learned potential PET-MAD-S (1.6): 64 s on 16 vCPUs (AMD EPYC 9755).", "r²SCAN+rVV10 relaxations of the surfaces that products leave behind, in our DFT code, with other functionals' single points, 2 runs (158 to 159 atoms): 1,703 to 6,052 s each on 16 vCPUs (AMD EPYC, Intel Xeon).", "HSE06 single points in our DFT code, from r²SCAN+rVV10's states, 2 runs (158 to 159 atoms): 86 to 101 s each on one H100.", "a look for atoms to remove, on the learned potential PET-MAD-S (1.6), 2 runs: 63 to 74 s each on 16 vCPUs (AMD EPYC, Intel Xeon).", "basin hopping on the learned potentials PET-MAD-XS and PET-MAD-S (1.6), 2 runs (162 atoms): 2,752 to 2,896 s each on 16 vCPUs (AMD EPYC).", "r²SCAN+rVV10 relaxations of a coverage's candidates in our DFT code, with other functionals' single points (162 atoms): 1,310 s on 16 vCPUs (Intel Xeon).", "relaxations with a learned potential, and not DFT (162 atoms): 1 s on one shared H100."]}